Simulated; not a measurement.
{"formula": "Ba3Sr4O7", "space_group": "Immm", "property": "lattice thermal conductivity", "of": {"temperature_K": 300}, "method": {"name": "the phonons' Boltzmann equation with three-phonon, four-phonon and isotope scattering, and wave-like tunnelling between branches, on forces from r²SCAN", "program": "The DFT code, phono3py 4.13 and FourPhonon 1.3, with our own scripts for the force constants", "known_error": "In our test of r²SCAN near 300 K on 7 crystals with such strongly damped phonons, it was typically a factor of 1.4 from the measured value, and mostly too low."}, "notes": ["Ba and Sr are ordered here on sites with like surroundings, over which a real sample may mix them at random. The conductivity is the ordered model's. Scattering by disorder is left out, so the disordered alloy's may be several times lower, above all where it mixes unlike masses.", "The conductivity is a mean over directions, for the perfect lattice as it is at 0 K, whether or not that survives to this temperature.", "The force constants were fitted to the forces in 100 randomly displaced supercells, with Born charges found by perturbation theory with r²SCAN.", "The strongest bonds set the cubic forces' share, which says little of a loosely held atom.", "The carriers' medians are weighted by the heat that each mode carries, and that of the free path needn't be the product of the other two. These medians follow whichever modes still carry the heat, so more scattering can raise them.", "Branches are counted from the lowest at each wavevector.", "The phonons' mesh has 594 wavevectors, and a listed mode's share of the heat is that of all its equivalent wavevectors together. The modes nearest Γ also stand for the longer waves that the mesh misses, so their shares, and those of the lowest frequencies, depend on the mesh. The four-phonon rates are sampled at random, so the lifetime and share of a mode that is scattered mostly that way can be far off.", "Tunnelling between branches is in the conductivity, and is left out of the shares of the heat and of the medians.", "The grains' walls are taken to scatter every phonon. The values by axis within one grain have the bulk crystal's tunnelling.", "An element's sites are numbered in the order in which the structure lists them.", "Wavevectors q are in the reciprocal axes of the conventional cell.", "The remaining notes are on the crystal's structure and ground state.", "The gap in r²SCAN is typically 20 to 30% too narrow, by our tests."], "caution": "Some of these results are doubtful; see the notes after them.", "values": {"conductivity_W_per_m_K": 2.2, "conductivity_by_axis_W_per_m_K": {"a": 2.5, "b": 2.2, "c": 2.0}, "isotopically_pure_conductivity_W_per_m_K": 2.2, "conductivity_in_100_nm_grains_W_per_m_K": 1.8, "conductivity_by_axis_within_one_100_nm_grain_W_per_m_K": {"a": 2.1, "b": 1.7, "c": 1.5}, "frequency_below_which_heat_is_carried_in_100_nm_grains_cm-1": {"50%": 72, "90%": 292}, "percent_of_heat_by_the_lowest_three_branches_in_100_nm_grains": 43, "lattice_thermal_diffusivity_mm2_per_s": 1.1, "isochoric_heat_capacity_MJ_per_m3_K": 2.01, "heat_carriers": {"median_free_path_nm": 10, "median_speed_km_per_s": 2.5, "median_lifetime_ps": 4.1, "percent_of_heat_capacity_that_carries_half_the_heat": 0.95}, "frequency_below_which_heat_is_carried_cm-1": {"50%": 54, "90%": 236}, "percent_of_heat_by_frequency_cm-1": {"0 to 50": 47, "50 to 100": 26, "100 to 150": 11, "150 to 200": 5, "200 to 250": 2, "250 to 300": 2, "300 to 350": 3, "over 350": 4}, "percent_of_heat_by_branch": {"1": 25, "2": 16, "3": 15, "4": 5, "5": 5, "6": 2, "7 to 42": 34}, "modes_that_carry_the_most_heat": [{"branch": 1, "at": "q = (0, 0, 1/3)", "equivalent_wavevectors": 2, "frequency_cm-1": 11, "speed_km_per_s": 2.7, "lifetime_ps": 200, "percent_of_heat": 4.3}, {"branch": 2, "at": "q = (0, 1/9, 0)", "equivalent_wavevectors": 2, "frequency_cm-1": 19, "speed_km_per_s": 2.7, "lifetime_ps": 84, "percent_of_heat": 3.8}, {"branch": 1, "at": "q = (1/11, 0, 1/3)", "equivalent_wavevectors": 4, "frequency_cm-1": 25, "speed_km_per_s": 2.6, "lifetime_ps": 41, "percent_of_heat": 3.3}, {"branch": 1, "at": "q = (0, 1/9, 0)", "equivalent_wavevectors": 2, "frequency_cm-1": 19, "speed_km_per_s": 2.7, "lifetime_ps": 72, "percent_of_heat": 3.1}, {"branch": 3, "at": "q = (0, 0, 1/3)", "equivalent_wavevectors": 2, "frequency_cm-1": 21, "speed_km_per_s": 5.0, "lifetime_ps": 39, "percent_of_heat": 2.9}, {"branch": 1, "at": "q = (1/11, 0, 0)", "equivalent_wavevectors": 2, "frequency_cm-1": 23, "speed_km_per_s": 2.7, "lifetime_ps": 52, "percent_of_heat": 2.8}, {"branch": 3, "at": "q = (1/11, 0, 0)", "equivalent_wavevectors": 2, "frequency_cm-1": 41, "speed_km_per_s": 4.9, "lifetime_ps": 11, "percent_of_heat": 1.9}, {"branch": 2, "at": "q = (1/11, 0, 2/3)", "equivalent_wavevectors": 4, "frequency_cm-1": 31, "speed_km_per_s": 2.4, "lifetime_ps": 35, "percent_of_heat": 1.6}], "heat_capacity_weighted_anharmonic_linewidth_percent_of_frequency": 7.1, "cubic_forces_at_classical_thermal_displacements_percent_of_harmonic": 17, "four_phonon_percent_of_heat_carrying_phonons_scattering": 16, "tunnelling_percent_of_conductivity": 21}, "structure": {"cell": {"a": 3.763, "b": 5.336, "c": 26.466}, "sites": [["Ba", "2a", 0, 0, 0], ["Ba", "4i", 0, 0, 0.1451], ["Sr", "4i", 0, 0, 0.2852], ["Sr", "4i", 0, 0, 0.4282], ["O", "2d", 0.5, 0, 0.5], ["O", "4j", 0.5, 0, 0.0735], ["O", "4j", 0.5, 0, 0.2221], ["O", "4j", 0.5, 0, 0.3597]], "relaxed_in": "r²SCAN", "starting_structure": "a calculated one from the Materials Project"}, "ground_state": {"method": "r²SCAN", "program": "dft", "energy_above_hull_meV_per_atom": 36, "magnetic_order": "none"}, "notes_on_the_results": {"notes": ["The conductivity would be 19% higher without four-phonon scattering, and 2% lower in the relaxation-time approximation.", "Our own correction for the longest sound waves, which phono3py's mesh samples poorly, gives 9% of the conductivity.", "Tunnelling isn't calculated again for the mean values without four-phonon scattering, with one isotope of each element and in grains, but is held at 0.46 W/(m K).", "By the fitted force constants, the lowest optical mode at Γ is 55 cm⁻¹, moving the atoms mostly along a, with 75% of its kinetic energy on Ba (75% on Ba2) and 23% on Sr (21% on Sr2); and the lowest mode of the waves that double the cell, at the zone-boundary point q = (0, 0, 1), is 32 cm⁻¹, moving the atoms mostly along b, with 56% of its kinetic energy on Ba (29% on Ba1 and 27% on Ba2) and 35% on Sr (32% on Sr2). Under 40 cm⁻¹ the fit can be off by tens of cm⁻¹, and can hide a weak instability.", "At 300 K its phonons are strongly damped. Heat then also shifts their frequencies, which is left out, and can change the value by a third or more.", "A separate calculation of its harmonic spectrum, by frozen waves, found no imaginary mode at its own wavevectors."]}, "run_times": {"this_property": ["Drawing of randomly displaced supercells: 2 s on 4 vCPUs (AMD EPYC).", "r²SCAN single point, 54 runs: from 8 s to 17 s (both of those: 70 atoms, 4 k-points) on 16 vCPUs (AMD EPYC), summing to 11 min.", "r²SCAN single point, 50 runs: from 14 s (56 atoms, 2 k-points) to 27 s (56 atoms, 4 k-points) on 4 vCPUs (AMD EPYC), summing to 16 min.", "r²SCAN DFPT permittivity and Born charges with their ground state (14 atoms, 49 k-points, further k-points of its own for the field's response): 28 s on 4 vCPUs (AMD EPYC 9R45).", "phono3py and FourPhonon, phonon Boltzmann transport with three-phonon scattering and randomly sampled four-phonon processes, after a fit of force constants to given forces (14 atoms, 594 three-phonon q-points): 5.3 min on 16 vCPUs (AMD EPYC).", "Together these used 5.6 vCPU-hours."]}}